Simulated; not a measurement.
{"formula": "Si3N4", "space_group": "P6_3/m", "property": "a dopant's or impurity's charge states, levels and formation energy", "of": {"defect": "Ce on Si's site"}, "series": ["Guests on Si's site in Si3N4 (P6_3/m)", "Ce on Si's site in different crystals"], "results": {"r²SCAN": {"method": {"name": "r²SCAN supercell at one k-point, searched from several starting structures in PBEsol, with more supplied afterwards, corrected for its size, and set against HSE06's band edges, with the energies of the states that are stable or nearly so from a larger supercell of 168 atoms", "program": "VASP 6.6.1 for the supercells and the alignment of the band edges, and our DFT code for the host's permittivities, gap in HSE06 and competing phases, with our own scripts for the search, the relaxations and the size correction", "known_error": "Levels of a 4f shell weren't checked against measurement. In r²SCAN, Eu's lay 1.1 and 2.9 eV nearer the valence band, in two crystals, than an empirical model of spectra puts them. Formation energies were checked only for 8 interstitial 3d metals in Si, and were 0.43 eV (16%) from measured ones on average, and mostly too low.", "formation_energies": "They are VASP's, all lowered by 0.04 eV, which is our DFT code's difference from it on single points at a charge of 0, each with its own elements. That is because VASP's PAW files here are lighter."}, "values": {"host_band_gap_in_HSE06_eV": 5.77, "stable_charges": [1, 0, -1, -2], "further_charges_may_be_stable": true, "transition_levels": [{"charges": "+1/0", "above_valence_band_eV": 0.67, "below_conduction_band_eV": 5.09}, {"charges": "0/-1", "above_valence_band_eV": 3.21, "below_conduction_band_eV": 2.56}, {"charges": "-1/-2", "above_valence_band_eV": 5.08, "below_conduction_band_eV": 0.69}], "formation_energy_with_fermi_level_at_valence_band_top_eV": {"+1": 3.74, "0": 4.41, "-1": 7.62, "-2": 12.69, "-3": 19.31}, "formation_energy_with_fermi_level_in_mid_gap_eV": 4.41, "growth_for_these_energies": {"favours_the_defect": "most", "chemical_potentials_from_elements_at_0_K_eV": {"Ce": -3.08, "Si": -1.6}, "in_equilibrium_with": ["N₂ gas at 1000 K and 1 bar", "solid CeSi₃N₅ from the Materials Project"]}, "unpaired_electrons": {"+1": 1, "0": 0, "-1": 1, "-2": 2}, "capture_of_a_carrier": {"charge_before": -1, "captures": "hole", "zero_phonon_line_eV": 3.2, "relaxation_energy_eV": 1.26, "mean_phonon_energy_meV": null, "huang_rhys_factor": null, "classical_barrier_to_nonradiative_capture_eV": null, "emission_peak_if_radiative_eV": 1.95, "emission_width_at_300_K_eV": null}}, "bader_charges": {"method": "Bader's partition of r²SCAN's density in our DFT code, on VASP's structures and spins, in units of e. They are usually much smaller than formal charges.", "by_the_cell's_charge": {"+2": {"guest": 2.14, "atom_that_it_replaces": 3.22, "nearest_neighbours": [{"element": "N", "count": 4, "mean_charge": -2.16, "in_the_perfect_crystal": -2.41}]}, "+1": {"guest": 2.13, "atom_that_it_replaces": 3.22, "nearest_neighbours": [{"element": "N", "count": 4, "mean_charge": -2.17, "in_the_perfect_crystal": -2.41}]}, "0": {"guest": 2.12, "atom_that_it_replaces": 3.22, "nearest_neighbours": [{"element": "N", "count": 4, "mean_charge": -2.17, "in_the_perfect_crystal": -2.41}]}, "−1": {"guest": 1.9, "atom_that_it_replaces": 3.22, "nearest_neighbours": [{"element": "N", "count": 4, "mean_charge": -2.27, "in_the_perfect_crystal": -2.41}]}, "−2": {"guest": 1.56, "atom_that_it_replaces": 3.22, "nearest_neighbours": [{"element": "N", "count": 5, "mean_charge": -2.33, "in_the_perfect_crystal": -2.41}]}}}, "second_code": {"method": "Our DFT code repeated the stable states in r²SCAN as single points on VASP's structures and spins, with its own PAW files and its own energies of the elements. It then searched each for a lower electronic state, with the spin free and the atoms held. The structures, the band edges, any change in a larger supercell and any hydrogen-like estimate are taken from the first calculation, so those aren't checked.", "levels_above_valence_band": {"(+1/0)": {"VASP_eV": 0.67, "dft_eV": 0.63, "difference_as_percent_of_the_gap": -0.8}, "(0/−1)": {"VASP_eV": 3.21, "dft_eV": 3.2, "difference_as_percent_of_the_gap": -0.1}, "(−1/−2)": {"VASP_eV": 5.08, "dft_eV": 5.04, "difference_as_percent_of_the_gap": -0.6}}, "formation_energy_from_the_elements_in_mid_gap": {"VASP_eV": 2.97, "dft_eV": 2.94, "difference_as_percent": -1.3}, "search_by_charge": {"+2": "It found no state more than 0.05 eV lower.", "+1": "It found no state more than 0.05 eV lower.", "0": "It found no state more than 0.05 eV lower.", "−1": "It found no state more than 0.05 eV lower.", "−2": "It found no state more than 0.05 eV lower."}}, "g0w0": {"method": "Our DFT code ran G₀W₀ from r²SCAN, without spin–orbit coupling, on the host's own cell, with a k-mesh of 5×2×2, and on the defect's closed shells, with the supercell's 84 sites and one k-point. A closed shell's quasiparticle gives the level with the atoms held, and our own code corrects that for the cell's size, taking its charge as a point. VASP's energy of the relaxation that follows is added where an electron leaves, and subtracted where one arrives. A level that takes several electrons at once is the mean of its steps. These levels weren't converged in the cell's size or checked against measurements, and a d or f level can depend strongly on the functional from which G₀W₀ starts.", "host's_gap_eV": 6.63, "levels": {"(+1/0)": {"r²SCAN's_level_as_percent_of_HSE06's_gap": 12, "G₀W₀'s_level_above_its_valence_band_eV": 0.48, "as_percent_of_its_gap": 7, "steps": [{"from_charge": 0, "to_charge": 1, "G₀W₀'s_level_with_the_atoms_held_eV": -0.06, "r²SCAN's_relaxation_energy_eV": 0.73, "change_in_a_larger_supercell_eV": -0.2}]}, "(0/−1)": {"r²SCAN's_level_as_percent_of_HSE06's_gap": 56, "G₀W₀'s_level_above_its_valence_band_eV": 3.21, "as_percent_of_its_gap": 48, "steps": [{"from_charge": 0, "to_charge": -1, "G₀W₀'s_level_with_the_atoms_held_eV": 3.92, "r²SCAN's_relaxation_energy_eV": 0.84, "change_in_a_larger_supercell_eV": 0.12}]}}}}, "HSE06": {"method": {"name": "HSE06 supercell at one k-point, with the atoms relaxed from where r²SCAN left them after a search in PBEsol, and from the structures that were supplied afterwards, and corrected for its size, with r²SCAN's changes of energy in a larger supercell of 168 atoms", "program": "Our DFT code, after the semilocal runs in VASP 6.6.1, with our own scripts for the search, the relaxations and the size correction", "known_error": "Levels of a 4f shell weren't checked against measurement. In r²SCAN, Eu's lay 1.1 and 2.9 eV nearer the valence band, in two crystals, than an empirical model of spectra puts them."}, "values": {"host_band_gap_eV": 5.77, "stable_charges": [1, 0, -1, -2], "transition_levels": [{"charges": "+1/0", "above_valence_band_eV": 0.13, "below_conduction_band_eV": 5.64}, {"charges": "0/-1", "above_valence_band_eV": 3.04, "below_conduction_band_eV": 2.72}, {"charges": "-1/-2", "above_valence_band_eV": 5.44, "below_conduction_band_eV": 0.33}]}}, "DD-RSH-CAM": {"method": {"name": "DD-RSH-CAM supercell at one k-point, with the atoms relaxed from where r²SCAN left them after a search in PBEsol, and from the structures that were supplied afterwards, and corrected for its size, with r²SCAN's changes of energy in a larger supercell of 168 atoms", "program": "Our DFT code, after the semilocal runs in VASP 6.6.1, with our own scripts for the search, the relaxations and the size correction", "known_error": "Levels of a 4f shell weren't checked against measurement. In r²SCAN, Eu's lay 1.1 and 2.9 eV nearer the valence band, in two crystals, than an empirical model of spectra puts them."}, "values": {"host_band_gap_eV": 6.87, "stable_charges": null, "transition_levels": [{"charges": "0/-1", "above_valence_band_eV": 3.76, "below_conduction_band_eV": 3.11}, {"charges": "-1/-3", "above_valence_band_eV": 6.43, "below_conduction_band_eV": 0.44}], "capture_of_a_carrier": {"charge_before": -1, "captures": "hole", "zero_phonon_line_eV": 3.76, "relaxation_energy_eV": 0.85, "mean_phonon_energy_meV": 104, "huang_rhys_factor": 8.2, "classical_barrier_to_nonradiative_capture_eV": 2.51, "emission_peak_if_radiative_eV": 2.92, "emission_width_at_300_K_eV": 0.71}}}}, "formation_energy_from_the_elements_in_mid_gap": {"about": "The guest comes from its element at 0 K, and any atom that it replaces returns to its own, so no compound limits their chemical potentials. The Fermi level is in the middle of HSE06's gap, and each method has its own lowest charge there. The elements have r²SCAN's structures and magnetic orders in each method, but for weak moments and moves worth under 0.05 eV, and any change that r²SCAN found in a larger supercell is added in each, unless the notes on HSE06 say otherwise. Unless it's noted otherwise, the r²SCAN and rev-vdW-DF2 values are VASP's, shifted by our DFT code's difference from it on single points in r²SCAN. The HSE06 value comes from the same code and supercells as its levels, with no dispersion forces. The rev-vdW-DF2 value comes from single points in VASP on r²SCAN's structures and spins, at each charge within 0.5 eV of the lowest in r²SCAN. HSE06's and rev-vdW-DF2's formation energies haven't been checked against measurements. HSE06's value rests on elemental Ce, and a hybrid is poorly suited to a metal with partly filled d bands.", "r²SCAN": {"program": "VASP, shifted towards our DFT code", "charge": 0, "energy_eV": 2.94}, "HSE06": {"program": "our DFT code", "charge": 0, "energy_eV": 2.36, "by_charge_with_fermi_level_at_valence_band_top_eV": {"+1": 2.23, "0": 2.36, "−1": 5.41, "−2": 10.84}}, "rev-vdW-DF2": {"program": "VASP, shifted towards our DFT code", "charge": 0, "energy_eV": 3.24}, "agreement": {"on_the_sign": "they agree", "spread_eV": 0.88, "spread_as_percent_of_the_mean_size": 31}}, "explaining_quantities": {"about": "These are for the first supercell, and the charges that came out stable, except those whose energy is only an estimate. Each functional relaxes from the last one's structure, and stops once it's predicted to gain under 8 meV more (16 in r²SCAN, after its first step), so distances may be a few hundredths of an Å off its own minimum, or still the last one's. One k-point can split bonds that should be equal, by as much as 6% for a soft centre in a narrow gap, and so a splitting of that size doesn't show a real distortion. A guest's move off its site may be false too. Orbitals are Kohn–Sham ones at the supercell's one k-point, which misses the band edges, and count from that functional's own valence-band top with no correction for the cell's charge, so they aren't transition levels. The nearest atoms needn't all be bonded.", "host_band_edges_on_r²SCAN's_structure_with_the_mean_potentials_aligned": {"r²SCAN": {"valence_band_top_eV": 0.0, "conduction_band_bottom_eV": 4.98}, "HSE06": {"valence_band_top_eV": -0.69, "conduction_band_bottom_eV": 5.08}}, "host_static_permittivity_in_r²SCAN_principal_values": [7.8, 7.8, 7.8], "r²SCAN": {"moments_and_shares": "within VASP's atomic spheres", "nearest_atoms_of_the_replaced_atom_Å": {"N": [1.73, 1.73, 1.74, 1.74]}, "by_charge": {"+2": {"is_settled": false, "nearest_atoms_Å": {"N": [2.15, 2.25, 2.26, 2.45]}, "guest_off_its_site_Å": 2.1, "largest_move_of_a_host_atom_Å": 0.31, "the_cell's_moment_μB": 2, "moment_on_the_guest_μB": -0.01, "highest_filled_orbital": {"eV": -0.29, "percent_on_the_guest": 4}, "lowest_empty_orbital": {"eV": 0.48, "percent_on_the_guest": 1}}, "+1": {"nearest_atoms_Å": {"N": [2.14, 2.25, 2.25, 2.45]}, "guest_off_its_site_Å": 2.1, "largest_move_of_a_host_atom_Å": 0.33, "the_cell's_moment_μB": 1, "moment_on_the_guest_μB": 0.0, "highest_filled_orbital": {"eV": 0.01, "percent_on_the_guest": 1}, "lowest_empty_orbital": {"eV": 1.08, "percent_on_the_guest": 99}}, "0": {"nearest_atoms_Å": {"N": [2.11, 2.11, 2.13, 2.15]}, "guest_off_its_site_Å": 0.19, "largest_move_of_a_host_atom_Å": 0.46, "the_cell's_moment_μB": 0, "highest_filled_orbital": {"eV": -0.18, "percent_on_the_guest": 7}, "lowest_empty_orbital": {"eV": 1.75, "percent_on_the_guest": 98}}, "-1": {"nearest_atoms_Å": {"N": [2.25, 2.37, 2.37, 2.51]}, "guest_off_its_site_Å": 2.18, "largest_move_of_a_host_atom_Å": 0.3, "the_cell's_moment_μB": 1, "moment_on_the_guest_μB": 0.96, "highest_filled_orbital": {"eV": 2.38, "percent_on_the_guest": 99}, "lowest_empty_orbital": {"eV": 3.44, "percent_on_the_guest": 98}}, "-2": {"nearest_atoms_Å": {"N": [2.31, 2.47, 2.48, 2.55, 2.73, 2.86]}, "guest_off_its_site_Å": 2.31, "largest_move_of_a_host_atom_Å": 0.27, "the_cell's_moment_μB": 2, "moment_on_the_guest_μB": 1.4, "highest_filled_orbital": {"eV": 3.89, "percent_on_the_guest": 91}, "lowest_empty_orbital": {"eV": 4.85, "percent_on_the_guest": 95}}}}, "HSE06": {"moments_and_shares": "Hirshfeld's and Voronoi's, in our DFT code", "nearest_atoms_of_the_replaced_atom_Å": {"N": [1.73, 1.73, 1.74, 1.74]}, "by_charge": {"+1": {"nearest_atoms_Å": {"N": [2.11, 2.22, 2.22, 2.43]}, "guest_off_its_site_Å": 2.07, "largest_move_of_a_host_atom_Å": 0.35, "the_cell's_moment_μB": 1, "moment_on_the_guest_μB": 0.0, "highest_filled_orbital": {"eV": -0.09, "percent_on_the_guest": 1}, "lowest_empty_orbital": {"eV": 2.46, "percent_on_the_guest": 1}}, "0": {"nearest_atoms_Å": {"N": [2.09, 2.1, 2.1, 2.14]}, "guest_off_its_site_Å": 0.19, "largest_move_of_a_host_atom_Å": 0.44, "the_cell's_moment_μB": 0, "highest_filled_orbital": {"eV": -0.21, "percent_on_the_guest": 3}, "lowest_empty_orbital": {"eV": 3.48, "percent_on_the_guest": 88}}, "-1": {"nearest_atoms_Å": {"N": [2.16, 2.17, 2.18, 2.18]}, "guest_off_its_site_Å": 0.17, "largest_move_of_a_host_atom_Å": 0.52, "the_cell's_moment_μB": 1, "moment_on_the_guest_μB": 0.95, "highest_filled_orbital": {"eV": 2.71, "percent_on_the_guest": 91}, "lowest_empty_orbital": {"eV": 5.8, "percent_on_the_guest": 16}}, "-2": {"nearest_atoms_Å": {"N": [2.29, 2.48, 2.49, 2.55, 2.72, 2.85]}, "guest_off_its_site_Å": 2.3, "largest_move_of_a_host_atom_Å": 0.26, "the_cell's_moment_μB": 2, "moment_on_the_guest_μB": 1.51, "highest_filled_orbital": {"eV": 4.2, "percent_on_the_guest": 54}, "lowest_empty_orbital": {"eV": 5.88, "percent_on_the_guest": 31}}}}, "DD-RSH-CAM": {"moments_and_shares": "Hirshfeld's and Voronoi's, in our DFT code", "nearest_atoms_of_the_replaced_atom_Å": {"N": [1.73, 1.74, 1.74, 1.74]}, "by_charge": {"+2": {"is_settled": false, "nearest_atoms_Å": {"N": [2.13, 2.21, 2.22, 2.42]}, "guest_off_its_site_Å": 2.08, "largest_move_of_a_host_atom_Å": 0.34, "the_cell's_moment_μB": 2, "moment_on_the_guest_μB": 0.0, "highest_filled_orbital": {"eV": -0.31, "percent_on_the_guest": 1}, "lowest_empty_orbital": {"eV": 2.95, "percent_on_the_guest": 0}}, "0": {"is_settled": false, "nearest_atoms_Å": {"N": [2.09, 2.09, 2.1, 2.13]}, "guest_off_its_site_Å": 0.17, "largest_move_of_a_host_atom_Å": 0.44, "the_cell's_moment_μB": 0, "highest_filled_orbital": {"eV": -0.24, "percent_on_the_guest": 2}, "lowest_empty_orbital": {"eV": 5.69, "percent_on_the_guest": 73}}, "-1": {"is_settled": false, "no_atom_moved_in_this_functional": true, "nearest_atoms_Å": {"N": [2.18, 2.18, 2.19, 2.2]}, "guest_off_its_site_Å": 0.16, "largest_move_of_a_host_atom_Å": 0.53, "the_cell's_moment_μB": 1, "moment_on_the_guest_μB": 0.97, "highest_filled_orbital": {"eV": 1.47, "percent_on_the_guest": 89}, "lowest_empty_orbital": {"eV": 6.88, "percent_on_the_guest": 16}}, "-3": {"is_settled": false, "nearest_atoms_Å": {"N": [2.16, 2.2, 2.21, 2.26]}, "guest_off_its_site_Å": 0.29, "largest_move_of_a_host_atom_Å": 0.69, "the_cell's_moment_μB": 1, "moment_on_the_guest_μB": 0.98, "highest_filled_orbital": {"eV": 2.8, "percent_on_the_guest": 0}, "lowest_empty_orbital": {"eV": 6.74, "percent_on_the_guest": 20}}}}}, "structure": {"host": {"relaxed_in": "r²SCAN", "relaxed_by": "our DFT code", "cell": {"a": 7.606, "c": 2.906}, "sites": [["Si", "6h", 0.1754, 0.406, 0.25], ["N", "2c", "1/3", "2/3", 0.25], ["N", "6h", 0.3303, 0.2991, 0.25]], "starting_structure": "a measured one from the Crystallography Open Database"}, "defect_in_r²SCAN": {"supercell_vectors_Å": [[3.803, -6.587, 5.812], [-7.606, 0.0, 5.812], [-3.803, -6.587, -5.812]], "the_16_nearest_atoms_from_the_guest_by_charge_Å": {"+2, not settled": [["N", 1.62, 1.42, 0.03], ["N", -0.97, 1.3, 1.56], ["N", -1.0, 1.33, -1.53], ["N", -2.42, -0.39, 0.02], ["N", 1.05, -2.67, 0.02], ["N", 2.41, -0.76, -1.41], ["N", 2.41, -0.77, 1.49], ["Si", 2.39, 1.01, -1.44], ["Si", -2.51, 0.56, -1.51], ["Si", -2.5, 0.56, 1.55], ["Si", 2.4, 1.0, 1.49], ["Si", 2.55, -1.74, 0.03], ["Si", -2.24, -2.16, 0.01], ["N", -1.31, -2.47, -1.43], ["N", -1.31, -2.46, 1.46], ["Si", -0.18, 2.03, -2.82]], "+1": [["N", 1.64, 1.38, 0.03], ["N", -0.96, 1.28, 1.58], ["N", -0.99, 1.31, -1.54], ["N", -2.42, -0.4, 0.02], ["N", 1.05, -2.67, 0.02], ["N", 2.42, -0.77, -1.41], ["N", 2.42, -0.79, 1.49], ["Si", -2.5, 0.55, -1.51], ["Si", 2.4, 1.0, -1.44], ["Si", -2.49, 0.56, 1.55], ["Si", 2.41, 0.99, 1.5], ["Si", 2.56, -1.75, 0.03], ["Si", -2.24, -2.16, 0.01], ["N", -1.3, -2.47, -1.43], ["N", -1.3, -2.46, 1.46], ["Si", -0.16, 2.04, -2.82]], "0": [["N", 0.43, 2.07, 0.0], ["N", -0.86, -0.63, 1.82], ["N", -0.86, -0.62, -1.84], ["N", 1.99, -0.83, -0.01], ["N", -2.31, 1.63, -0.01], ["Si", 0.15, -0.08, 3.02], ["Si", 0.16, -0.05, -3.04], ["Si", -1.04, 2.87, 0.0], ["Si", -2.18, -1.63, 1.54], ["Si", -2.17, -1.63, -1.57], ["N", -1.99, -2.46, -0.02], ["Si", 2.06, 2.49, -0.02], ["Si", 2.68, -1.21, 1.47], ["Si", 2.67, -1.22, -1.5], ["N", 0.35, 1.63, 2.87], ["N", 0.39, 1.66, -2.87]], "-1": [["N", 1.66, 1.51, 0.02], ["N", -1.02, 1.41, 1.61], ["N", -1.05, 1.44, -1.57], ["N", -2.49, -0.31, 0.01], ["N", 1.05, -2.62, 0.02], ["N", 2.41, -0.69, -1.42], ["N", 2.41, -0.7, 1.48], ["Si", 2.37, 1.1, -1.43], ["Si", 2.37, 1.09, 1.47], ["Si", -2.51, 0.65, -1.52], ["Si", -2.5, 0.66, 1.54], ["Si", 2.54, -1.66, 0.03], ["Si", -2.27, -2.06, 0.01], ["N", -1.33, -2.4, -1.42], ["N", -1.33, -2.39, 1.45], ["Si", 0.25, -3.19, -1.44]], "-2": [["N", 1.63, 1.63, 0.02], ["N", -1.05, 1.57, 1.59], ["N", -1.08, 1.59, -1.56], ["N", -2.54, -0.17, 0.01], ["N", 1.02, -2.53, 0.02], ["N", 2.4, -0.56, -1.45], ["N", 2.41, -0.57, 1.5], ["Si", 2.48, -1.5, 0.02], ["Si", -2.25, -1.91, 0.0], ["Si", 2.32, 1.22, -1.43], ["Si", 2.33, 1.21, 1.46], ["Si", -2.51, 0.79, -1.51], ["Si", -2.51, 0.8, 1.52], ["N", -1.36, -2.3, -1.45], ["N", -1.36, -2.3, 1.47], ["Si", 0.22, -3.06, -1.45]]}}}, "notes": {"on all the methods": ["Charges from +2 to −4 were calculated, in a supercell of 84 atoms whose images lie 9.6 Å apart. There, at one mean-value k-point, away from Γ, VASP relaxed 106 defect structures with PBEsol, and then, with r²SCAN, the best at each charge that the defect held. A relaxation stops, often at its first step in the second functional, once it is predicted to gain under 4 meV more in the first or 8 meV in the second (16 after its first step), and that gain is counted. One that runs out of steps may have up to 50 meV left. The size correction (after Kumagai and Oba) uses a static permittivity of 7.7 to 7.8 by axis. Of the structures in PBEsol, 56 began from random distortions, at charges of +2, +1, 0, −1, −2 and −3, and nine of these came to no usable end. Where PBEsol left other forms near the best there, the lowest few were relaxed in r²SCAN too. Last, five in PBEsol began from the best structure of a nearby charge, which led to a lower state at a charge of −1 and −2. That stage, with its finds carried to nearby charges, lowered the first supercell's own state by 0.28 eV at −1 and 0.90 eV at −2. Since the first supercell's size can decide between close structures, one more of them, at a charge of −3, was relaxed in r²SCAN in a larger one too. No clearly lower state came of that. After all that, one more structure was supplied, since other runs of ours suggested a lower state or a further stable charge. At −1 there was one from an earlier pass of this study, which the present one had replaced or dropped. That one was relaxed in r²SCAN in the first supercell and, if it was sound there, in the larger one, which decides. At −1 it gave no clearly lower state that is counted in r²SCAN.", "An electron that might trap itself beside it wasn't sought.", "Only the nearest neighbours are listed, so longer bonds may be left out.", "Every value leaves out spin–orbit coupling, which in r²SCAN hardly changes the host's gap.", "The host was relaxed with its symmetry kept. On a coarser k-mesh that both codes took, VASP's gap with the supercell's PAW files differs from our DFT code's in HSE06 by −0.003 eV (−0.1%), and in DD-RSH-CAM by +0.005 eV (+0.1%).", "DD-RSH-CAM's share of exact exchange comes from the electronic permittivity in r²SCAN, and wasn't made self-consistent. Fitted to the screening in the random-phase approximation on r²SCAN's bands, its inverse range is 1.46 Å⁻¹.", "The search can still miss a lower structure. In 91 settled defects of a random sample, twelve further random starting structures at each charge that they held lowered the least energy at some Fermi level by over 0.1 eV in 11, in r²SCAN's first supercell. The median of those falls was 0.4 eV (17% of the gap), and the largest 1.9 eV. Counting unstable charges too, 27 of 424 states fell by over 0.1 eV. This record's values include no such further random structures.", "At a charge of −1, the search's last stage replaced its earlier state, for a gain of under 0.5 eV. That earlier state could still be the lower in a larger supercell or a hybrid.", "To scale any error here, 0.1 eV is 1.7% of this crystal's gap in HSE06. The tests and other runs of ours that the methods' notes cite mostly used earlier builds of the programs."], "on r²SCAN": ["Aligned by the mean electrostatic potential, HSE06's valence-band top lies 0.69 eV below r²SCAN's, and its conduction-band bottom 0.10 eV above r²SCAN's, whose gap is 4.98 eV with the supercell's settings. Unless it is said below, a deep level stays put while those edges move, so its depth changes by that edge's shift.", "With r²SCAN, VASP also relaxed the states that are stable or nearly so in a larger supercell, of 168 atoms whose images lie 13.2 Å apart, and corrected them likewise. That changed their energies by +0.18 eV at +2, +0.11 eV at +1, −0.09 eV at 0, +0.04 eV at −1, −0.01 eV at −2 and +0.27 eV at −3. The results include those changes, while the structures and the relaxation that follows a capture are the first cell's. Any other charge takes the change of the nearest one that was repeated. Counting from the valence-band top, the first cell alone gave (+2/+1) at 0.16 eV; (+1/0) at 0.87 eV; (0/−1) at 3.08 eV; (−1/−2) at 5.12 eV. Not all of that is settled. A still larger cell might move (+1/0) and (0/−1) by up to as much again, either way.", "At a charge of 0, it has 4 N at 2.11 to 2.15 Å, where Si had 4 N at 1.73 Å. At a charge of −1, with one unpaired electron and 96% of the atoms' spin on one Ce, it has 4 N at 2.25 to 2.51 Å, where Si had 4 N at 1.73 Å (of which 1 N is now 3.98 Å away), and lies 2.2 Å off the site. At a charge of +1, with one unpaired electron and 72% of the atoms' spin on one N, it has 4 N at 2.14 to 2.45 Å, where Si had 4 N at 1.73 Å (of which 1 N is now 3.89 Å away), and lies 2.1 Å off the site. At a charge of +2, with two unpaired electrons and 63% of the atoms' spin on one N, it has 4 N at 2.15 to 2.45 Å, where Si had 4 N at 1.73 Å (of which 1 N is now 4.08 Å away), and lies 2.1 Å off the site. At a charge of −2, with two unpaired electrons and 90% of the atoms' spin on one Ce, it has 5 N at 2.31 to 2.73 Å, where Si had 4 N at 1.73 Å (of which 1 N is now 4.12 Å away), and lies 2.3 Å off the site.", "At a charge of −1 the defect can capture a hole from the valence-band top, which frees 3.20 eV. The atoms then rearrange, by 25.6 amu^½ Å in mass-weighted distance, and give 1.26 eV to phonons, so the emission peaks at 1.95 eV. Of that relaxation, 0.21 eV is the correction for the cell's size, mostly for the ions' polarisation beyond it. The motion and its forces are only those within the cell. An atom moves by 1.5 Å or more, even to the nearest copy of the final structure. Any error in HSE06's gap passes into these energies. So this capture's relaxation probably includes a step from one well to another, which one pair of parabolas doesn't describe, and no phonon energy, Huang–Rhys factor, barrier or width is given. This isn't the light of a transition within Ce's own d or f shells, which wasn't calculated. The hole is taken from its band's edge, though by this method it first traps itself in this crystal, by 0.16 eV, which would lower the zero-phonon line by as much. In our tests of an earlier version of this method in GaN, emission peaks were 0.15 to 0.9 eV too low, or 4 to 26% of its gap.", "Where Ce has a partly filled d or f shell, its levels are less sure, since r²SCAN misplaces such a shell. Spin–orbit coupling is left out, though it is strong in the f shell of Ce.", "At a charge of +2 the last hole lies on the host, is repelled by the defect, and is bound by less than the valence-band top moves from r²SCAN to HSE06, so that charge isn't counted. Whether a charge more positive than +1 is stable isn't known, since that turns on an energy that this method can't give.", "These numbers aren't settled, and are only for information. With the Fermi level at the valence-band top, the formation energy came out at 3.64 eV at a charge of +2. Counted from the valence-band top, the runs put the level (+2/+1) at 0.09 eV.", "With the Fermi level at the valence-band top, the formation energy is 25.79 eV at a charge of −4. By these runs that charge is never stable, and in a larger cell the defect may not keep it.", "N₂ is taken as no richer than at 1000 K and 1 bar, and all else is at 0 K.", "The supercell's shape and volume were held, and the strain around this Ce reaches its images, so the formation energies may be too high or too low.", "The level (+1/0) lies inside r²SCAN's own valence band, and would leave the gap if it moved with that edge to HSE06's. By this method, but for the move of the valence-band top to HSE06's, the last hole at a charge of +1 is bound hardly more deeply, if at all, than one that traps itself in the perfect crystal, which gains 0.16 eV with its self-interaction avoided. So it may belong or pass to the host, and that charge may not be stable. HSE06 often makes so wide a gap too narrow, by a few tenths of an eV or, in the widest, by over 2 eV, so levels may lie further from one edge or both than is given, and one just inside the true gap may be missed. The edges' error also passes into the formation energies of charged states, and of those with a shallow or localised carrier.", "The chemical potentials rest on energies at 0 K in r²SCAN, by our DFT code, of the elements, the host and any competing phases, each relaxed within its symmetry and searched for lower magnetic states in small cells. Those phases were picked from lists of known and predicted crystals by earlier calculations and learned potentials' estimates, so one may have been missed. Unmeasured cells that seem to be only the host with a little of the guest weren't counted.", "At a charge of −1, +1, +2 and −2 it has moved so far that it is really an interstitial beside a vacancy."], "on HSE06": ["Our DFT code then relaxed the perfect cell and eight of the defect's structures in HSE06, on the same lattice. The perfect cell's atoms hardly moved. The valence-band top and the gap of 5.77 eV are HSE06's by our DFT code for the crystal's own cell, whose atoms were relaxed likewise, but on a k-mesh and with its symmetry kept. That hardly changed the gap.", "At each structure's end our DFT code searched for a lower electronic state, with the net spin free. The atoms were held in that search, so it can miss a state that is lower only once they have moved. At a charge of −4 the state that counts is that search's, with opposed moments and no net spin, and lies 0.35 eV below the state with no net spin from which the search began, which is part of its gain on relaxing.", "Last, this hybrid relaxed the defect straight from each supplied structure. At −1 that gave the state that counts, whose gain on relaxing is from there.", "With r²SCAN, VASP also relaxed the states that are stable or nearly so in a larger supercell, of 168 atoms whose images lie 13.2 Å apart, and corrected them likewise. That changed their energies by +0.18 eV at +2, +0.11 eV at +1, −0.09 eV at 0, +0.04 eV at −1, −0.01 eV at −2 and +0.27 eV at −3. HSE06 wasn't run in that cell, and its energies at those charges are given the same changes. A still larger cell might move a level by up to as much again, either way. Any other charge takes the change of the nearest one that was repeated. But the hybrid's state takes −0.10 eV at −1 instead, which is r²SCAN's change for another of its structures or spins.", "Counting from the valence-band top, the study from r²SCAN's energies, in the same gap, has (+2/+1) at 0.09 eV; (+1/0) at 0.67 eV; (0/−1) at 3.20 eV; (−1/−2) at 5.07 eV. Not all of that study's levels are settled.", "At a charge of 0, it has 4 N at 2.09 to 2.14 Å, where Si had 4 N at 1.73 Å. At a charge of +1, with one unpaired electron and 68% of the atoms' spin on one N, it has 4 N at 2.11 to 2.43 Å, where Si had 4 N at 1.73 Å (of which 1 N is now 3.86 Å away), and lies 2.1 Å off the site. At a charge of −1, with one unpaired electron and 94% of the atoms' spin on one Ce, it has 4 N at 2.17 Å, where Si had 4 N at 1.73 Å. At a charge of −2, with two unpaired electrons and 76% of the atoms' spin on one Ce, it has 5 N at 2.29 to 2.72 Å, where Si had 4 N at 1.73 Å (of which 1 N is now 4.11 Å away), and lies 2.3 Å off the site.", "The defect's own relaxation in HSE06 gained 0.05 eV at +2, 0.03 eV at +1, 0.03 eV at 0, 0.01 eV at −1, 0.03 eV at −2, 0.01 eV at −3 and 0.39 eV at −4.", "Of that relaxation, 0.24 eV is the correction for the cell's size, mostly for the ions' polarisation beyond it. The motion and its forces are only those within the cell. That makes the band 0.63 eV wide at half its height in the cold, and 0.64 eV at 300 K. The two states' parabolas cross 2.0 eV up, which is the classical barrier to capture without light. Any error in HSE06's gap passes into these energies. Stiff modes rule the phonons' mean energy, so the Huang–Rhys factor is a lower bound. This isn't the light of a transition within Ce's own d or f shells, which wasn't calculated. This hybrid's light, as it's calculated here, wasn't checked against measurement.", "Where Ce has a partly filled d or f shell, its levels are less sure, since its starting structures and spins come mostly from semilocal functionals, and a hybrid too can misplace such a shell. Spin–orbit coupling is left out, though it is strong in the f shell of Ce.", "In the study in r²SCAN, but for the move of the valence-band top to HSE06's, the last hole at a charge of +1 is bound hardly more deeply, if at all, than one that traps itself in the perfect crystal, which gains 0.16 eV with its self-interaction avoided. So it may belong or pass to the host, and that charge may not be stable. HSE06 often makes so wide a gap too narrow, by a few tenths of an eV or, in the widest, by over 2 eV, so levels may lie further from one edge or both than is given, and one just inside the true gap may be missed.", "The search can miss holes that are trapped on separate anions, and the hybrid was given a further start for them only where its notes say so, on one choice of atoms. So a state with several holes may lie lower than any here, by some tenths of an eV or more, which would move or add levels on the valence band's side.", "At a charge of +1 and −2 it has moved so far that it is really an interstitial beside a vacancy."], "on DD-RSH-CAM": ["Our DFT code then relaxed the perfect cell and nine of the defect's structures in DD-RSH-CAM, on the same lattice. The perfect cell's atoms moved by up to 0.01 Å, which gained 0.00 eV, and the defect's structures were given the same moves beforehand. The valence-band top and the gap of 6.87 eV are DD-RSH-CAM's by our DFT code for the crystal's own cell, whose atoms were relaxed likewise, but on a k-mesh and with its symmetry kept. That hardly changed the gap. DD-RSH-CAM's share of exact exchange falls from 100% at short range to 25% at long range, which is the inverse of the crystal's electronic permittivity, and is half way between at 0.3 Å.", "A charge of +2 isn't counted, since in r²SCAN the last carrier at +2 lies on the host, and is repelled by the defect.", "At each structure's end our DFT code searched for a lower electronic state, with the net spin free. The atoms were held in that search, so it can miss a state that is lower only once they have moved. For the states that count it found none more than 0.03 eV lower.", "Last, this hybrid relaxed the defect straight from each supplied structure. At −1 that gave the state that counts, whose gain on relaxing is from there.", "With r²SCAN, VASP also relaxed the states that are stable or nearly so in a larger supercell, of 168 atoms whose images lie 13.2 Å apart, and corrected them likewise. That changed their energies by +0.18 eV at +2, +0.11 eV at +1, −0.09 eV at 0, +0.04 eV at −1, −0.01 eV at −2 and +0.27 eV at −3. DD-RSH-CAM wasn't run in that cell, and its energies at those charges are given the same changes. A still larger cell might move a level by up to as much again, either way. Any other charge takes the change of the nearest one that was repeated. But the hybrid's state takes −0.10 eV at −1 instead, which is r²SCAN's change for another of its structures or spins.", "As the Fermi level rises through the gap, the defect's charge seems to go from +2 to 0, then −1, then −3. (+2/0) isn't settled, and came out 0.53 eV above the valence-band top and 6.34 eV below the conduction-band bottom. It takes more than one electron at once, but there the charge +1 lies 0.05 eV higher, so near that a negative U isn't shown. (0/−1) lies 3.76 eV above the valence-band top and 3.11 eV below the conduction-band bottom. (−1/−3) lies 6.43 eV above the valence-band top and 0.44 eV below the conduction-band bottom. It takes more than one electron at once, but there the charge −2 lies 0.02 eV higher, so near that a negative U isn't shown.", "Counting from the valence-band top, the study from r²SCAN's energies, in HSE06's gap of 5.8 eV, has (+2/+1) at 0.09 eV; (+1/0) at 0.67 eV; (0/−1) at 3.20 eV; (−1/−2) at 5.07 eV. That puts (+2/+1) 5.67 eV, (+1/0) 5.09 eV, (0/−1) 2.56 eV and (−1/−2) 0.69 eV below HSE06's conduction-band bottom. Not all of that study's levels are settled.", "At a charge of 0, it has 4 N at 2.09 to 2.13 Å, where Si had 4 N at 1.73 Å. At a charge of −1, with one unpaired electron and 95% of the atoms' spin on one Ce, it has 4 N at 2.19 Å, where Si had 4 N at 1.73 Å. At a charge of +2, with two unpaired electrons and 73% of the atoms' spin on one N, it has 4 N at 2.13 to 2.42 Å, where Si had 4 N at 1.73 Å (of which 1 N is now 4.09 Å away), and lies 2.1 Å off the site. At a charge of −3, with one unpaired electron and 97% of the atoms' spin on one Ce, it has 4 N at 2.16 to 2.26 Å, where Si had 4 N at 1.73 Å, and lies 0.3 Å off the site.", "The defect's own relaxation in DD-RSH-CAM gained 0.11 eV at +2, 0.05 eV at +1, 0.04 eV at 0, 0.00 eV at −1, 0.11 eV at −2, 0.03 eV at −3 and 0.35 eV at −4.", "At a charge of −1 the defect can capture a hole from the valence-band top, which frees 3.76 eV. The atoms then move, by 1.0 amu^½ Å in mass-weighted distance, and give 0.85 eV to phonons, so the emission peaks at 2.92 eV. Of that relaxation, 0.25 eV is the correction for the cell's size, mostly for the ions' polarisation beyond it. The motion and its forces are only those within the cell. By the forces that set off that motion, the phonons' mean energy is 104 meV, and so the Huang–Rhys factor is 8.2. That makes the band 0.70 eV wide at half its height in the cold, and 0.71 eV at 300 K. The two states' parabolas cross 2.5 eV up, which is the classical barrier to capture without light. Any error in DD-RSH-CAM's gap passes into these energies. Stiff modes rule the phonons' mean energy, so the Huang–Rhys factor is a lower bound. This isn't the light of a transition within Ce's own d or f shells, which wasn't calculated. This hybrid's light, as it's calculated here, wasn't checked against measurement.", "Where Ce has a partly filled d or f shell, its levels are less sure, since its starting structures and spins come mostly from semilocal functionals, and a hybrid too can misplace such a shell. Spin–orbit coupling is left out, though it is strong in the f shell of Ce.", "In the study in r²SCAN, the last electron at a charge of −3 is bound hardly more deeply, if at all, than one that traps itself in the perfect crystal, which gains perhaps 0.28 eV with its self-interaction avoided. So it may belong or pass to the host, and that charge may not be stable.", "The search can miss holes that are trapped on separate anions, and the hybrid was given a further start for them only where its notes say so, on one choice of atoms. So a state with several holes may lie lower than any here, by some tenths of an eV or more, which would move or add levels on the valence band's side.", "At a charge of +2 it has moved so far that it is really an interstitial beside a vacancy."]}, "run_times": ["HSE06 single point, with a search for lower states, in our DFT code, 2 runs (84 atoms): 101 to 217 s each on 8 vCPUs (AMD EPYC).", "HSE06 relaxation, with a search for lower states, in our DFT code, 4 runs (84 atoms): 79 to 1,295 s each on 8 vCPUs (AMD EPYC, Intel Xeon).", "HSE06 band edges of the host in our DFT code (14 atoms): 9 s on 16 vCPUs (AMD EPYC).", "HSE06 relaxation of the host's own cell in our DFT code (14 atoms): 15 s on 8 vCPUs (AMD EPYC).", "HSE06 band edges of the host in our DFT code (14 atoms): 36 s on 8 vCPUs (Intel Xeon).", "HSE06 relaxation, with a search for lower states, in our DFT code, 5 runs (84 atoms): 16 to 49 s each on one H200.", "DD-RSH-CAM single point, with a search for lower states, in our DFT code, 2 runs (84 atoms): 176 to 264 s each on 8 vCPUs (AMD EPYC).", "DD-RSH-CAM relaxation, with a search for lower states, in our DFT code, 4 runs (84 atoms): 142 to 4,090 s each on 8 vCPUs (AMD EPYC, Intel Xeon).", "DD-RSH-CAM band edges of the host in our DFT code (14 atoms): 12 s on 16 vCPUs (AMD EPYC).", "DD-RSH-CAM relaxation of the host's own cell in our DFT code (14 atoms): 55 s on 8 vCPUs (Intel Xeon).", "DD-RSH-CAM band edges of the host in our DFT code (14 atoms): 49 s on 8 vCPUs (Intel Xeon).", "DD-RSH-CAM relaxation, with a search for lower states, in our DFT code, 6 runs (84 atoms): 42 to 119 s each on one H200.", "HSE06 single point of a reference in our DFT code, 2 runs (1 to 2 atoms): 13 to 41 s each on 8 vCPUs (AMD EPYC).", "r²SCAN single point, with a search for lower states, in our DFT code, 6 runs (84 atoms): 31 to 185 s each on 8 vCPUs (AMD EPYC).", "r²SCAN single point of a reference in our DFT code, 2 runs (1 to 2 atoms): 3 to 9 s each on 8 vCPUs (AMD EPYC).", "G₀W₀ of the host in our DFT code (14 atoms): 8 s on 16 vCPUs (AMD EPYC).", "G₀W₀ of a doped supercell in our DFT code (84 atoms): 76 s on 16 vCPUs (AMD EPYC)."]}